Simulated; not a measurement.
{"formula": "C11H13FN2O5", "space_group": "P-1", "property": "orbital make-up of the electronic states", "method": {"name": "r²SCAN+rVV10, with Löwdin's projections of the states", "program": "our DFT code", "known_error": "In our tests on 61 crystals, our DFT code and VASP agreed within 0.05 eV on a centre and 1 point on a share nine times in ten, but another choice of orbitals often changes a share by 10 to 60% of itself, and typically moves a centre by 0.1 eV, or by 0.3 for an early metal's d and 0.7 for a metal's p."}, "notes": ["Our DFT code projects the states on free atoms' orbitals, made orthogonal by Löwdin's method, and our own script averages over energy, so counts and shares are approximate.", "A shell's centre is the mean energy of the middle 80% of its filled states, over all its element's atoms, and its marks are the means around their 10% and 90% points. Its count includes its share of the bonds, so a formally empty shell has one too.", "Energies are from the valence-band top, and states are counted down to −12 eV. A shell may have gaps between its marks, so its centre is a mean and needn't be a level. Weight in a distant band can pull a mark far out, and the centre too.", "The shares of the highest filled and the lowest empty state are means over any states that are degenerate with them. Those within 0.3 eV can differ, since a flatter band nearby can outweigh that state.", "The rest of the states lies in shells that aren't named, such as most elements' outer s, or in no orbital, as between the atoms.", "The remaining notes are on the crystal's structure and ground state.", "In a crystal of molecules, the gap in r²SCAN+rVV10 was typically 35 to 45% narrower than by G₀W₀ in our tests."], "caution": "Some of these results are doubtful; see the notes after them.", "structure": {"cell": {"a": 7.13, "b": 7.495, "c": 10.572, "alpha": 94.14, "beta": 94.2, "gamma": 102.59}, "sites": [["C", "2i", 0.0034, 0.2128, 0.23], ["C", "2i", 0.0331, 0.7583, 0.9948], ["C", "2i", 0.068, 0.1946, 0.1057], ["C", "2i", 0.1896, 0.662, 0.4158], ["C", "2i", 0.2601, 0.6606, 0.8631], ["C", "2i", 0.307, 0.6222, 0.3076], ["C", "2i", 0.3068, 0.6434, 0.0911], ["C", "2i", 0.3343, 0.2083, 0.6279], ["C", "2i", 0.4261, 0.9422, 0.2391], ["C", "2i", 0.4708, 0.7958, 0.1523], ["C", "2i", 0.4805, 0.7748, 0.2915], ["H", "2i", -0.0087, 0.7693, 0.0909], ["H", "2i", 0.0573, 0.5553, 0.4118], ["H", "2i", 0.1508, 0.795, 0.4082], ["H", "2i", 0.198, 0.1464, 0.0935], ["H", "2i", 0.2062, 0.6947, 0.6745], ["H", "2i", 0.2167, 0.1144, 0.6669], ["H", "2i", 0.2531, 0.1538, 0.4431], ["H", "2i", 0.2997, 0.3437, 0.6262], ["H", "2i", 0.279, 0.9583, 0.2415], ["H", "2i", 0.3547, 0.4941, 0.3191], ["H", "2i", 0.3645, 0.5264, 0.0582], ["H", "2i", 0.426, 0.743, 0.5319], ["H", "2i", 0.464, 0.9322, 0.7436], ["O", "2i", 0.0763, 0.1678, 0.3292], ["O", "2i", 0.1853, 0.6041, 0.1895], ["O", "2i", 0.2976, 0.659, 0.5337], ["O", "2i", 0.359, 0.1381, 0.5022], ["O", "2i", 0.4018, 0.5969, 0.8489], ["N", "2i", 0.1576, 0.7138, 0.764], ["N", "2i", 0.1933, 0.6889, 0.982], ["F", "2i", 0.3671, 0.1669, 0.9119]], "relaxed_in": "r²SCAN+rVV10", "starting_structure": "a measured one from the Crystallography Open Database"}, "values": {"filled_shells": {"C 2p": {"electrons_per_atom": 2.5, "centre_eV": -5.22, "lower_mark_eV": -9.1, "upper_mark_eV": -1.2}, "H 1s": {"electrons_per_atom": 0.6, "centre_eV": -5.58, "lower_mark_eV": -9.4, "upper_mark_eV": -1.5}, "O 2p": {"electrons_per_atom": 4.6, "centre_eV": -3.37, "lower_mark_eV": -7.5, "upper_mark_eV": -0.7}, "N 2p": {"electrons_per_atom": 3.3, "centre_eV": -5.57, "lower_mark_eV": -10.4, "upper_mark_eV": -0.9}, "F 2p": {"electrons_per_atom": 5.3, "centre_eV": -5.58, "lower_mark_eV": -9.2, "upper_mark_eV": -2.4}}, "shares_within_0.3_eV_of_the_valence_band_top_percent": {"C 2p": 50, "O 2p": 27, "N 2p": 19, "H 1s": 2, "F 2p": 1, "the rest": 2}, "shares_within_0.3_eV_of_the_conduction_band_bottom_percent": {"C 2p": 69, "N 2p": 14, "O 2p": 10, "H 1s": 1, "the rest": 5}, "shares_of_the_highest_filled_state_percent": {"C 2p": 48, "O 2p": 30, "N 2p": 18, "H 1s": 2, "F 2p": 1, "the rest": 2}, "shares_of_the_lowest_empty_state_percent": {"C 2p": 69, "N 2p": 13, "O 2p": 11, "H 1s": 1, "the rest": 6}}, "ground_state": {"method": "r²SCAN+rVV10", "program": "our DFT code", "energy_above_hull_meV_per_atom": 272, "magnetic_order": "none"}, "notes_on_the_results": {"notes": ["What a shell has below the lowest energy that is counted, as in the 2s bands of N, O and F, is left out, so its count can be short. That limit may run through a band here, so the marks and centres of N 2p may depend on it."]}, "run_times": {"this_property": ["Our DFT code, r²SCAN+rVV10 single point with density of states (64 atoms, 48 k-points, 384-point k-mesh for the density of states): 3.5 min on 16 vCPUs (Intel Xeon)."]}}